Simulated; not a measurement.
{"formula": "Sr2HgNpS5", "space_group": "Cmc2_1", "property": "effective masses", "method": {"name": "r²SCAN+rVV10 without spin–orbit coupling or phonons, as the bare bands' conductivity masses, averaged over each edge's carriers at 300 K", "program": "The DFT code and BoltzTraP2 26.3.1", "known_error": "We have no test on magnets or on bands as narrow as its electrons', whose masses depend strongly on the functional, and whose real carriers often hop as small polarons."}, "notes": ["A carrier's mass is the harmonic mean over directions.", "The distance to the next band is the least at one k-point, among the states within 0.1 eV of the edge.", "A density-of-states mass is that of one band with both spins which would hold as many carriers.", "The moments are held in their order, which a real crystal may have lost at 300 K. Another order, even of nearly the same energy, can halve or double a heavy mass.", "In reality an actinide's 5f bands are much changed by spin–orbit coupling and by correlation, which are left out, so the figures for any edge that is made of them are only a rough guide.", "Coordinates of k are in the reciprocal axes of the conventional cell.", "The remaining notes are on the crystal's structure and ground state.", "A partly filled 5f shell has several states in r²SCAN, and a calculation can end in one that is up to 0.1 eV per atom above the lowest, with another gap and another ranking of the magnetic orders.", "The ground state's moments on neptunium are the spins alone, without the orbital moments that spin–orbit coupling brings. The real moments on neptunium, and their order, may be quite different, or they may vanish.", "r²SCAN puts the filled 5f levels of neptunium too high and the empty ones too low, so the real gap may be much wider than r²SCAN's.", "r²SCAN+rVV10 can choose the wrong magnetic order, or give one to a crystal that really has none."], "caution": "Some of these results are doubtful; see the notes after them.", "structure": {"cell": {"a": 4.062, "b": 17.418, "c": 12.457}, "sites": [["Sr", "4a", 0, 0.1093, 0], ["Sr", "4a", 0, 0.1263, 0.3733], ["Hg", "4a", 0, 0.4626, 0.2327], ["Np", "4a", 0, 0.2086, 0.6713], ["S", "4a", 0, 0.0578, 0.6181], ["S", "4a", 0, 0.2855, 0.0259], ["S", "4a", 0, 0.3023, 0.318], ["S", "4a", 0, 0.3598, 0.6816], ["S", "4a", 0, 0.496, 0.9178]], "relaxed_in": "r²SCAN+rVV10", "starting_structure": "a calculated one from the Alexandria database"}, "values": {"electron_mass_mₑ": 11, "electron_masses_by_direction_mₑ": {"along a": 5.2, "along c": 19, "along b": 36}, "electron_density_of_states_mass_mₑ": 6.5, "effective_density_of_conduction_states_at_300_K_per_cm3": 4.2e+20, "conduction_bottom_at": "near k = (0.41, 0, 0)", "distance_to_the_next_conduction_band_of_its_spin_eV": 0.0, "distance_to_the_conduction_bottom_of_the_other_spin_eV": 0.77, "hole_mass_mₑ": 0.88, "hole_masses_by_direction_mₑ": {"along a": 0.44, "along c": 1.3, "along b": 2.6}, "hole_density_of_states_mass_mₑ": 0.64, "effective_density_of_valence_states_at_300_K_per_cm3": 1.3e+19, "valence_top_at": "Γ", "distance_to_the_next_valence_band_of_its_spin_eV": 0.13, "distance_to_the_valence_top_of_the_other_spin_eV": 0.21}, "ground_state": {"method": "r²SCAN+rVV10", "program": "dft", "energy_above_hull_meV_per_atom": 16, "magnetic_order": "ferromagnetic", "kind_of_order_is_decided_in_this_method": false}, "notes_on_the_results": {"notes": ["The gap of these bands, 0.89 eV, is well under HSE06's, 1.86, so their edges may be other states than the real ones, or have other shapes.", "The remaining notes are on the crystal's structure and ground state.", "The magnetic order is undecided, since the lowest states are too close to rank with confidence.", "The gap depends on the order: in r²SCAN+rVV10 and on the same k-points, another state, with opposed spins and no net moment, has a gap that is 0.07 eV wider."]}, "run_times": {"this_property": ["r²SCAN+rVV10 single point with band energies, 6 runs (18 atoms, 108 k-points, spin-polarised): from 3.6 min (bands at 28 k-points) to 9.5 min (bands at 320 k-points) on 16 vCPUs (Intel Xeon), summing to 40 min.", "BoltzTraP2, band interpolation and Boltzmann transport (18 atoms, 11 bands, 319 irreducible k-points): 11 s on 4 vCPUs (Intel Xeon).", "Together these used 11 vCPU-hours."]}}